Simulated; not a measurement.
{"formula": "AsSe", "space_group": "P-3m1", "property": "plasma frequency and Fermi velocity", "method": {"name": "r²SCAN+rVV10", "program": "The DFT code and BoltzTraP2 26.3.1", "known_error": "In our tests on 28 metals, its plasma frequencies missed the measured ones by 13% in the median and were mostly too high, most of all in the magnets Fe and FeSn, at 1.7 and 2.6 times the measured."}, "caution": "Some of these results are doubtful; see the notes after them.", "structure": {"cell": {"a": 3.76, "c": 22.544}, "sites": [["As", "2c", 0, 0, 0.1303], ["As", "2d", "1/3", "2/3", 0.2856], ["As", "2d", "1/3", "2/3", 0.529], ["Se", "2c", 0, 0, 0.3504], ["Se", "2d", "1/3", "2/3", 0.0658], ["Se", "2d", "1/3", "2/3", 0.7918]], "relaxed_in": "r²SCAN+rVV10", "starting_structure": "a guess, made by putting other elements into a known structure and scaling its cell"}, "values": {"plasma_frequency_eV": null, "rms_fermi_velocity_1e5_m_per_s": null, "resistivity_times_mean_free_path_1e-16_ohm_m2": null}, "ground_state": {"method": "r²SCAN+rVV10", "program": "dft", "energy_above_hull_meV_per_atom": 35, "magnetic_order": "none"}, "notes_on_the_results": {"notes": ["BoltzTraP2 interpolated the bands from 4276 irreducible k-points. The sums over the Fermi surface are at 300 K, without spin–orbit coupling. The plasma frequency is Drude's, unscreened. All electrons are taken to have one mean free path λ, which isn't calculated. Correlations that make electrons heavier are left out. The figures below failed a check, so they are only a guide, and aren't given as values.", "The plasma frequency is 0.28 eV in the ab plane and 0.18 along c, with a root mean square of 0.25. The root-mean-square velocity is 2.82 × 10⁵ m/s. On their own k-mesh, these sums have 0.007 states per eV and atom at the Fermi level.", "The resistivity times λ is 2100 × 10⁻¹⁶ Ω m² in the ab plane and 3700 along c, with a harmonic mean of 2400. A product of over 999 isn't given as a value, since it is only rough, and the k-mesh's noise can make it far too low.", "With under 0.02 states per eV and atom at the Fermi level the sums are unsure, since the k-meshes may miss or misjudge such small pockets of carriers. The valence and conduction bands overlap by next to nothing, if at all, so the number of carriers depends strongly on the temperature.", "A plasma frequency under 0.2 eV may be mostly the k-mesh's noise.", "The remaining notes are on the crystal's structure and ground state.", "Another structure of this formula, a measured one (COD 9013605) in space group P2_1/c, made of separate As₄Se₄ molecules, lies 30 meV per atom below the crystal.", "The ground state's bands, in r²SCAN+rVV10, touch or overlap only slightly, and that functional can close a real gap."]}, "run_times": {"this_property": ["r²SCAN+rVV10 single point with band energies, 14 runs (12 atoms, 144 k-points): from 9 s (bands at 38 k-points) to 1.7 min (bands at 1,426 k-points) on 16 vCPUs (AMD EPYC), summing to 9.6 min.", "BoltzTraP2, band interpolation and Boltzmann transport, 5 runs (12 atoms, 6 bands): from 2 s (38 irreducible k-points) to 17 s (1,661 irreducible k-points) on 4 vCPUs (Intel Xeon), summing to 29 s.", "BoltzTraP2, band interpolation and Boltzmann transport (12 atoms, 6 bands, 4,276 irreducible k-points): 82 s on 32 vCPUs (AMD EPYC).", "Together these used 3.3 vCPU-hours."]}}